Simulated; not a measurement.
{"formula": "Sr4CdTl3", "space_group": "I4/mmm", "property": "orbital make-up of the electronic states", "method": {"name": "r²SCAN, with Löwdin's projections of the states", "program": "our DFT code", "known_error": "In our tests on 61 crystals, our DFT code and VASP agreed within 0.05 eV on a centre and 1 point on a share nine times in ten, but another choice of orbitals often changes a share by 10 to 60% of itself, and typically moves a centre by 0.1 eV, or by 0.3 for an early metal's d and 0.7 for a metal's p."}, "notes": ["Our DFT code projects the states on free atoms' orbitals, made orthogonal by Löwdin's method, and our own script averages over energy, so counts and shares are approximate.", "A shell's centre is the mean energy of the middle 80% of its filled states, over all its element's atoms, and its marks are the means around their 10% and 90% points. Its count includes its share of the bonds, so a formally empty shell has one too.", "In our tests against measurement (in arXiv:1505.05245 and arXiv:2007.11150), r²SCAN put the d states of Zn and Cd 1.6 to 3.2 eV too high.", "Energies are from the Fermi level, and states are counted down to −17 eV. A shell may have gaps between its marks, so its centre is a mean and needn't be a level. Weight in a distant band can pull a mark far out, and the centre too.", "Densities of states are of both spins, and are converged to about 5%, except beside narrow peaks and in dips. Those at the Fermi level are averaged over about 0.1 eV, so beside a steep edge they take in its tail.", "The rest of the states lies in shells that aren't named, such as most elements' outer s, or in no orbital, as between the atoms. Most metals' empty p shells aren't projected on, so their neighbours' counts and shares take in part of that weight.", "The empty d shell of Sr is projected on for the shares, and not for the counts.", "The d shell of Sr is wide enough to take in part of the neighbours' states, so its weight at the Fermi level can be too high.", "These states are calculated without spin–orbit coupling, which would split Tl 6p."], "structure": {"cell": {"a": 5.766, "c": 16.086}, "sites": [["Sr", "8g", 0, 0.5, 0.124], ["Cd", "2a", 0, 0, 0], ["Tl", "2b", 0, 0, 0.5], ["Tl", "4e", 0, 0, 0.2503]], "relaxed_in": "r²SCAN", "starting_structure": "a calculated one from the Alexandria database"}, "values": {"filled_shells": {"Cd 4d": {"electrons_per_atom": 10.0, "centre_eV": -8.99, "lower_mark_eV": -9.0, "upper_mark_eV": -8.9}, "Tl 6s": {"electrons_per_atom": 1.7, "centre_eV": -6.47, "lower_mark_eV": -7.3, "upper_mark_eV": -4.4}, "Tl 6p": {"electrons_per_atom": 2.9, "centre_eV": -1.1, "lower_mark_eV": -3.1, "upper_mark_eV": -0.3}}, "states_at_the_fermi_level_per_eV_per_atom": 0.57, "mean_states_per_eV_per_atom_in_ranges_from_the_fermi_level": {"−1.5 to 0 eV": 0.72, "−0.3 to 0 eV": 0.56, "0 to 0.3 eV": 0.45, "0 to 1.5 eV": 0.51}, "shares_at_the_fermi_level_percent": {"Tl 6p": 50, "Sr 4d": 38, "Tl 6s": 3, "the rest": 10}, "states_at_the_fermi_level_per_eV_per_atom_of_its_element": {"Sr 4d": 0.43, "Cd 4d": 0.008, "Tl 6s": 0.043, "Tl 6p": 0.76}}, "ground_state": {"method": "r²SCAN", "program": "our DFT code", "energy_above_hull_meV_per_atom": 0, "magnetic_order": "none"}, "notes_on_the_results": {"notes": ["Within 1.5 eV of the Fermi level the density of states, per eV and atom and averaged over about 0.1 eV, is highest (0.99) at −1.00 eV. It stays above half of that from −1.48 to +0.13 eV. Within 1.5 eV of the Fermi level it is lowest (0.34) at +0.25 eV."]}, "run_times": {"this_property": ["Our DFT code, r²SCAN single point with density of states, 2 runs (8 atoms, 7×7×7 k-mesh, 12×12×12 k-mesh for the density of states): 28 to 34 s each on 16 vCPUs (Intel Xeon).", "Of these, the runs added for the analysis of the shells (methods run: r²SCAN) used 7.5 vCPU-minutes.", "Of these, the runs added for the analysis of the Fermi level (methods run: r²SCAN) used 9.1 vCPU-minutes.", "A calculation may also rest on runs that weren't added for it."]}}